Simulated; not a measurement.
{"formula": "KBaI2Br", "space_group": "Cmcm", "property": "spin–orbit splittings at the band edges", "method": {"name": "r²SCAN with spin–orbit coupling", "program": "dft", "known_error": "In our tests on 11 semiconductors with no atom heavier than tellurium, r²SCAN's split-off energies were typically 5% under the measured ones (in Carrier and Wei, arXiv:cond-mat/0403409), while its gaps are usually too narrow, and its spin splittings have had only one test against measurement (Sakano et al., arXiv:1205.3005)."}, "notes": ["The bands, and so the gap, were made self-consistent with spin–orbit coupling, with no atom moved.", "The crystal has an inversion, which with time reversal keeps every level twofold, so no band's spins are split.", "Coordinates of k are in the reciprocal axes of the conventional cell.", "The remaining notes are on the crystal's structure and ground state.", "The gap of a halide in r²SCAN+rVV10 is typically 25 to 35% too narrow, by our tests.", "With spin–orbit coupling a gap in r²SCAN+rVV10 is usually too narrow, so it needn't be nearer the real one than the gap without."], "structure": {"cell": {"a": 4.88, "b": 15.531, "c": 11.41}, "sites": [["K", "4c", 0, 0.2669, 0.25], ["Ba", "4a", 0, 0, 0], ["I", "8f", 0, 0.3526, 0.5654], ["Br", "4c", 0, 0.9094, 0.25]], "relaxed_in": "r²SCAN+rVV10", "starting_structure": "a calculated one from the Alexandria database"}, "values": {"r²SCAN_gap_without_the_coupling_eV": 3.93, "r²SCAN_gap_with_the_coupling_eV": 3.73, "valence_top_at": "Γ", "conduction_bottom_at": "zone-boundary point k = (0, 1, 0)", "valence_spin_splitting_meV": 0, "valence_spin_splitting_coefficient_α_eV_Å": 0, "conduction_spin_splitting_meV": 0, "conduction_spin_splitting_coefficient_α_eV_Å": 0}, "ground_state": {"method": "r²SCAN+rVV10", "program": "dft", "energy_above_hull_meV_per_atom": 85, "magnetic_order": "none"}, "notes_on_the_results": {"notes": ["Without the coupling, neither edge is a threefold level that lies clear of the other bands, so no split-off energy is given."]}, "run_times": {"this_property": ["r²SCAN single point, 2 runs (10 atoms): 15 s (24 k-points) and 27 s (96 k-points) on 4 vCPUs (Intel Xeon).", "r²SCAN single point with band energies, 2 runs (10 atoms, 24 k-points): 19 s (bands at 8 k-points) and 41 s (bands at 49 k-points) on 4 vCPUs (Intel Xeon).", "r²SCAN+SOC single point with band energies (10 atoms, 24 k-points, with a search for the band edges over many further k-points): 18 s on 16 vCPUs (Intel Xeon).", "Together these used 12 vCPU-minutes."]}}